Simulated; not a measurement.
{"formula": "Ca4RhCu", "space_group": "C2/c", "property": "relaxed structure and formation energy", "method": {"name": "r²SCAN", "program": "dft", "known_error": "On alloys and other crystals with few anions or none in our tests, it missed measured formation enthalpies by 0.05 eV per atom and volumes by 1.5% on average. Its competing phases and elements may have used any of our builds. Put on one zero, their energies agreed within 0.13 meV per atom in nine of ten, but about one magnetic run in fifty ended in another state."}, "notes": ["A learned potential took the relaxation's first steps, and DFT finished it. No distortion of lower symmetry was looked for, except any that an order of spins or orbitals brings, so the crystal may be unstable against one.", "The hull is built from a list of measured and predicted phases of these elements, in the same method. Most of those were relaxed by a learned potential and then loosely by DFT, which in a few left the potential's cell as it was.", "In our tests the cohesive energies of 22 transition metals missed by 0.4 eV per atom on average, and a compound carries its elements' errors in proportion.", "The states at the Fermi level are averaged over about 0.1 eV.", "A label such as Ca1 counts that element's sites, in the structure's order.", "The formation energy is relative to fcc Ca, fcc Rh and fcc Cu.", "Our list of phases has no other structure of this formula, so none was compared."], "values": {"formation_energy_eV_per_atom": -0.208, "energy_above_hull_meV_per_atom": 31, "cohesive_energy_eV_per_atom": 3.15, "band_gap_eV": 0.0, "states_at_fermi_level_per_eV_per_atom": 0.53, "unenhanced_sommerfeld_coefficient_mJ_per_K2_per_mol_of_atoms": 1.25, "density_g_per_cm3": 3.22, "volume_Å3_per_atom": 28.09, "magnetic_order": "none", "dimensions_of_bonding": 3, "is_polar": false, "nearest_neighbours_Å": {"Ca–Rh": 2.87, "Ca–Cu": 2.97}, "neighbours": {"Ca1": "2 Rh at 3.01 Å, 2 Cu at 3.09 and 3.17 Å and 8 Ca at 3.43 to 3.83 Å", "Ca2": "2 Rh at 2.87 and 2.93 Å, 2 Cu at 2.97 and 3.26 Å and 9 Ca at 3.43 to 3.83 Å", "Rh": "8 Ca (2 at 2.87, 2 at 2.93 and 4 at 3.01 Å) and 2 Rh at 3.23 Å", "Cu": "8 Ca at 2.97 to 3.26 Å"}, "lowest_mixture_of_other_formulas": [{"formula": "Ca3Rh", "space_group": "Pnma", "share_of_atoms": 0.667, "formation_energy_eV_per_atom": -0.305, "structure_is_by_analogy": true}, {"formula": "CaCu", "space_group": "P2_1/m", "share_of_atoms": 0.333, "formation_energy_eV_per_atom": -0.108, "structure_is_from": "the Materials Project"}], "energy_above_that_mixture_meV_per_atom": 31}, "structure": {"cell": {"a": 9.282, "b": 13.577, "c": 6.459, "beta": 124.07}, "sites": [["Ca", "8f", 0.1232, 0.1733, 0.0959], ["Ca", "8f", 0.2055, 0.4397, 0.2699], ["Rh", "4e", 0, 0.0011, 0.25], ["Cu", "4e", 0, 0.6376, 0.25]], "relaxed_in": "r²SCAN", "before_relaxation": {"source": "a calculated one from the Alexandria database", "space_group": "C2/c", "cell": {"a": 9.306, "b": 13.617, "c": 6.482, "beta": 123.68}, "sites": [["Ca", "8f", 0.1223, 0.1735, 0.0942], ["Ca", "8f", 0.2053, 0.4392, 0.272], ["Rh", "4e", 0, 0.0009, 0.25], ["Cu", "4e", 0, 0.6371, 0.25]]}}, "notes_on_the_results": {"notes": ["No lower state came from starting with parallel spins."]}, "run_times": {"relaxation_and_ground_state": ["The learned potential PET-MAD, first guess at the structure, which DFT may not use (12 atoms): 13 s on 4 vCPUs (AMD EPYC).", "r²SCAN single point, 2 runs (12 atoms): 16 s (90 k-points, light settings) and 47 s (36 k-points, spin-polarised) on 4 vCPUs (AMD EPYC).", "r²SCAN single point, 3 runs (12 atoms): from 15 s to 22 s (both of those: 90 k-points, spin-polarised, light settings) on 16 vCPUs, summing to 53 s.", "r²SCAN relaxation (12 atoms, 120 k-points, 4 steps): 13 s on 16 vCPUs (AMD EPYC).", "r²SCAN single point with band energies (12 atoms, 120 k-points, bands at 186 k-points): 24 s on 16 vCPUs (AMD EPYC).", "Together these used 29 vCPU-minutes."]}}